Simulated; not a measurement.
{"formula": "Rb2K3OsO6", "space_group": "C2/m", "property": "refractive index and optical absorption", "method": {"name": "r²SCAN by independent particles, moved to HSE06's gap, without excitons, local fields, phonons or spin–orbit coupling", "program": "dft", "known_error": "We have no test on magnets, and in our tests on 54 other crystals with direct gaps over 1.2 eV, it missed the refractive index measured below the gap by 3% on average."}, "notes": ["Spin–orbit coupling, which is left out, may change the gap and this spectrum.", "The onsets share the error of HSE06's gap. In our one test on a magnet of a 4d or 5d metal HSE06's gap was about 2 eV wider than the measured one, and in 44 magnetic insulators of 3d metals it missed by 0.7 eV on average.", "The remaining notes are on the crystal's structure and ground state.", "The magnetic orders were compared without spin–orbit coupling, which is strong on Os, and can change which is lowest.", "r²SCAN can choose the wrong magnetic order, or give one to a crystal that really has none."], "caution": "Some of these results are doubtful; see the notes after them.", "values": {"refractive_index_at_long_wavelengths": 2.16, "electronic_permittivity": 4.68, "refractive_index_at_589_nm": 1.9, "refractive_index_at_589_nm_by_polarisation": {"along b": 1.53, "at 20° from a": 1.91, "at 42° from c": 2.2}, "birefringence_at_long_wavelengths": 0.308, "birefringence_at_589_nm": 0.669, "abbe_number": null, "onset_of_direct_absorption_at_1_per_μm_eV": 1.48, "onset_above_band_gap_eV": 0.04, "onset_of_direct_absorption_at_10_per_μm_eV": 1.48, "direct_absorption_at_589_nm_per_μm": 0, "efficiency_of_an_ideal_solar_cell_0.5_μm_thick_by_direct_absorption_percent": 16.8}, "structure": {"cell": {"a": 6.572, "b": 11.328, "c": 6.14, "beta": 111.2}, "sites": [["Rb", "4g", 0, 0.1669, 0], ["K", "2c", 0, 0, 0.5], ["K", "4h", 0, 0.3381, 0.5], ["Os", "2b", 0, 0.5, 0], ["O", "4i", 0.3292, 0, 0.1847], ["O", "8j", 0.1842, 0.3797, 0.1982]], "relaxed_in": "r²SCAN", "starting_structure": "a calculated one from the Alexandria database"}, "ground_state": {"method": "r²SCAN", "program": "dft", "energy_above_hull_meV_per_atom": 12, "magnetic_order": "antiferromagnetic"}, "notes_on_the_results": {"notes": ["Every transition is moved up by 1.21 eV, which makes the least direct gap 1.48 eV, as in HSE06. The band gap in HSE06 is 1.44 eV, and without phonons nothing is absorbed between the two.", "The transition across r²SCAN's least direct gap is weak: its Kane energy 2|p|²/m is 0.02 eV, as a mean over polarisations. The first transition at that point whose mean Kane energy is 1 eV or more lies 2.88 eV higher. But absorption is strong just above that gap, so the transition across the least direct gap doesn't describe the edge.", "Some polarisation reaches 1 per μm at 1.48 eV, and at 1.56 eV all of them do, a spread of 0.08 eV. The first polarisation lies along b and the last perpendicular to the ab plane, 90° apart.", "Up to 8 eV, the mean ε₂, smoothed by 0.1 eV, has 5 peaks, of which the lowest in energy and the most prominent are 6.5 at 1.6 eV, 0.89 at 2.4 eV, 9.1 at 4.3 eV and 2.4 at 5.6 eV.", "The mean index rises by 0.3301 from 656 to 486 nm, for an Abbe number of 2.7, which doesn't count, since the crystal absorbs at or near those wavelengths.", "Sunlight (AM1.5G) offers 31.2 mA/cm² above the band gap of 1.44 eV, of which a film 500 nm thick on a mirror, with no reflection at its front, absorbs 16.2. With only the radiative loss of a perfect absorber with that gap, a film's efficiency would be 16.8%. That is as uncertain as the absorption near the edge.", "The shift exceeds the gap that it corrects, so the strength of the absorption near the edge is uncertain. Where that absorption is strong, the index is uncertain too, even at long wavelengths. In a magnet one shift for all transitions is crude, and those within an ion's own shell, which colour many such crystals, are missing. If p, d or f levels of Os form a band edge, spin–orbit coupling mixes them, which can brighten a weak or forbidden transition, though not one that parity forbids, and can shrink the spread between polarisations.", "HSE06 can hold up moments and open a false gap in a compound of a 4d or 5d metal that is really a metal, as many ruthenates and molybdates are.", "The remaining notes are on the crystal's structure and ground state.", "Without a U, the gap in r²SCAN of a compound with moments on an open d shell can be several times too narrow."]}, "run_times": {"this_property": ["HSE06 single point with band energies (24 atoms, 24 k-points, bands at 8 k-points, spin-polarised): 97 s on 16 vCPUs (Intel Xeon).", "r²SCAN single point with independent-particle optics (24 atoms, 256 k-points, 192 bands, k·p interpolation between the k-points, spin-polarised): 4.8 min on 16 vCPUs (Intel Xeon).", "r²SCAN single point with independent-particle optics (24 atoms, 256 k-points, 1 k-point for the optics, 39 empty bands, spin-polarised): 2.9 min on 16 vCPUs (Intel Xeon).", "Together these used 2.5 vCPU-hours."]}}